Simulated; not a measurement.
{"formula": "TlAg(SO4)2", "space_group": "C2/m", "property": "refractive index and optical absorption", "method": {"name": "r²SCAN by independent particles, moved to HSE06's gap, without excitons, local fields, phonons or spin–orbit coupling", "program": "dft", "known_error": "In our tests on 54 crystals with direct gaps over 1.2 eV, it missed the refractive index measured below the gap by 3% on average, while Abbe numbers were about a quarter too high, and absorption near the edge was often only half the measured."}, "notes": ["Local fields, which are strong in a molecule or a molecular ion, would lower the index most along its bonds, and can halve the birefringence. If p, d or f levels of Tl form a band edge, spin–orbit coupling mixes them, which can brighten a weak or forbidden transition, though not one that parity forbids, and can shrink the spread between polarisations.", "The onsets share the error of HSE06's gap. In our tests on 80 compounds of Cu or Ag, HSE06 missed the measured gap by 0.35 eV on average, and was usually too narrow.", "The remaining notes are on the crystal's structure and ground state.", "r²SCAN puts Cu's and Ag's filled d levels too high, so such a compound's gap is typically 0.8 to 1.5 eV too narrow, and can close."], "structure": {"cell": {"a": 8.267, "b": 5.402, "c": 7.503, "beta": 90.57}, "sites": [["Tl", "2a", 0, 0, 0], ["Ag", "2c", 0, 0, 0.5], ["S", "4i", 0.3627, 0, 0.2278], ["O", "4i", 0.266, 0, 0.0596], ["O", "4i", 0.2699, 0, 0.3895], ["O", "8j", 0.0295, 0.2754, 0.7762]], "relaxed_in": "r²SCAN", "starting_structure": "a guess, made by putting other elements into another crystal's structure, and relaxing or resizing it with learned potentials"}, "values": {"refractive_index_at_long_wavelengths": 1.82, "electronic_permittivity": 3.3, "refractive_index_at_589_nm": 1.9, "refractive_index_at_589_nm_by_polarisation": {"along b": 1.85, "at 43° from a": 1.85, "at 42° from c": 2.01}, "birefringence_at_long_wavelengths": 0.093, "birefringence_at_589_nm": 0.16, "abbe_number": null, "onset_of_direct_absorption_at_1_per_μm_eV": 2.8, "onset_above_band_gap_eV": 0.31, "onset_of_direct_absorption_at_10_per_μm_eV": 2.97, "direct_absorption_at_589_nm_per_μm": 0, "efficiency_of_an_ideal_solar_cell_0.5_μm_thick_by_direct_absorption_percent": 6.4}, "ground_state": {"method": "r²SCAN", "program": "dft", "energy_above_hull_meV_per_atom": 0, "magnetic_order": "none"}, "notes_on_the_results": {"notes": ["Every transition is moved up by 1.28 eV, which makes the least direct gap 2.67 eV, as in HSE06. The band gap in HSE06 is 2.49 eV, and without phonons nothing is absorbed between the two.", "The transition across r²SCAN's least direct gap, at Γ, is forbidden or nearly so: its Kane energy 2|p|²/m is under 0.01 eV. The first transition at that point whose mean Kane energy is 1 eV or more lies 3.02 eV higher.", "Some polarisation reaches 1 per μm at 2.79 eV, and at 2.88 eV all of them do, a spread of 0.09 eV. The first polarisation lies at 35° from a and the last along b, 90° apart.", "Up to 10 eV, the mean ε₂, smoothed by 0.1 eV, has peaks of 1.9 at 3.1 eV, 1.4 at 5.0 eV, 1.2 at 6.5 eV and 1.4 at 8.1 eV.", "The mean index rises by 0.1173 from 656 to 486 nm, for an Abbe number of 7.7, which doesn't count, since the crystal absorbs at or near those wavelengths.", "Sunlight (AM1.5G) offers 6.4 mA/cm² above the band gap of 2.49 eV, of which a film 500 nm thick on a mirror, with no reflection at its front, absorbs 3.2 by direct transitions. With only the radiative loss of a perfect absorber with that gap, a film's efficiency would be 6.4%."]}, "run_times": {"this_property": ["HSE06 single point with band energies (12 atoms, 108 k-points, bands at 5 k-points): 35 s on 16 vCPUs (Intel Xeon).", "r²SCAN single point with independent-particle optics (12 atoms, 96 k-points, 48-point k-mesh for the optics, 83 bands, k·p interpolation between the k-points): 50 s on 4 vCPUs (Intel Xeon).", "r²SCAN single point with independent-particle optics (12 atoms, 96 k-points, 1 k-point for the optics, 16 empty bands): 20 s on 4 vCPUs (Intel Xeon).", "Together these used 14 vCPU-minutes."]}}